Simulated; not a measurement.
{"material": "amorphous Ge₂₆As₁₉Sb₁₄Se₄₁", "family": "selector and phase-change alloys", "design": {"base": "Se", "second": "Ge", "second_percent": 26, "third": "As", "third_percent": 19, "fourth": "Sb", "fourth_percent": 14}, "nominal_atomic_percent": {"As": 19.0, "Ge": 26.0, "Sb": 14.0, "Se": 41.0}, "method": "A learned potential (a NEP) cooled 6 melts of about 100 atoms (starting temperature 1200 K) at 0.7 K/ps, under 0.3 GPa, and another, PET-MAD, annealed them. r²SCAN+rVV10 then relaxed each glass's atoms and volume at 0 K. The melts were cooled under a load, which was chosen to bring six trial glasses near their measured densities. So fast a quench leaves more disorder than a real glass has, and the composition may really crystallise or unmix. The cells were relaxed in r²SCAN+rVV10 at one k-point, without spin, first by VASP and then more tightly by our DFT code, which moved a cell's atoms by up to 0.88 Å. The density, the neighbours, the spectrum and HSE06's levels are our DFT code's, of the cells as it left them. The moduli, the formation energy and any dielectric constant are VASP's, of the cells as VASP had left them. A cell counts as relaxed if no force is over 0.15 eV/Å. A learned potential proposes how the ions follow a strain or a field, and directions in which it slides are pinned. That can leave one cell's modulus a fifth too high. The moduli are Voigt's averages, an upper bound. Neighbours are counted within 0.4 Å of the sum of their covalent radii but not across four-membered rings, and their means are over the atoms. The mean bond length averages each kind of bond's median. The formation energy is from the elements' crystals and molecules, whose runs had their own cutoff and k-meshes, with no correction. The electrons' responses are plain r²SCAN's. The spectrum is our DFT code's, of independent electrons on a 2×2×2 mesh, with the empty bands raised by HSE06's shift. Tauc's line is fitted where α is 100,000 to 400,000 per cm. The index is at 1550 nm, from that spectrum alone. The index leaves out the defects' absorption, below the Tauc gap or under 0.25 eV in r²SCAN. From that cut up to the foot of the range of Tauc's fit, or to 0.2 eV above the cut if that is higher, ε₂ is capped by a curve of Tauc's form, (1 − cut/E)², which is scaled to meet the spectrum there, so that ε₂ falls to zero with no step. That shape is a choice. The index's standard error holds the cut and the cap still. A nearly gapless cell's index can be a fifth from the others'. In plain r²SCAN the mean gap of the cells is 0.56 eV at Γ, but 0.39 eV on the spectrum's mesh, so a gap at Γ can overstate a cell's band gap.", "check_against_measurements": {"summary": "Against measurements on chalcogenide films and glasses, this method's mean error, and its root-mean-square error in a change, were: density 3% low and 4% (32 cases, and 1 with no value); Young's modulus 14% low and 20% (32 cases); index 7% high and 11% (18 cases); dielectric constant κ 4% high and 24% (8 cases, and 2 with no value); Tauc gap 22% low and 29% (27 cases). Over amorphous materials of all sorts, they were 1% high and 2% for 50 bond lengths, and 1% high and 13% for 53 coordination numbers. Between like materials the Tauc gap did no better than predicting no change. There were too few cases to judge dielectric constant κ. No formation energy or thermal conductivity was compared. The check didn't have the cap on the spectrum, or our DFT code's relaxation, spectra and levels, so the errors with those are untested.", "properties": {"density": {"bar": "met", "least_change_taken_as_resolved": "10%"}, "Young's modulus": {"bar": "missed, with an error in a change of 20%, against a bar of 13% and 44% for predicting no change", "least_change_taken_as_resolved": "22%"}, "refractive index": {"bar": "missed, with an error in a change of 11%, against a bar of 3.5% and 22% for predicting no change", "least_change_taken_as_resolved": "13%"}, "mean bond length": {"bar": "missed, with an error in a change of 2.7% among films, against a bar of 2% and 22% for predicting no change", "least_change_taken_as_resolved": "4%"}, "mean coordination number": {"bar": "missed, with an error in a change of 13% (15% among films), against a bar of 10% and 69% for predicting no change", "least_change_taken_as_resolved": "17%"}}, "failed": {"Tauc gap, between like materials": "an error in a change of 29%, against a bar of 9% and 24% for predicting no change"}}, "density_g_per_cm3": {"mean": 4.887, "standard_error": 0.019, "cells": 6}, "youngs_modulus_gpa": null, "refractive_index": null, "tauc_gap_ev": {"mean": 0.947, "standard_error": 0.066, "cells": 6}, "mean_coordination": {"mean": 2.887, "standard_error": 0.008, "cells": 6}, "mean_bond_length_angstrom": {"mean": 2.501, "standard_error": 0.003, "cells": 6}, "formation_energy_ev_per_atom": {"mean": -0.078, "standard_error": 0.002, "cells": 6}, "reuss_lower_bound_on_youngs_modulus_gpa": null, "neighbours": {"As": {"As": {"number": 1.018, "median_distance_angstrom": 2.482}, "Ge": {"number": 1.228, "median_distance_angstrom": 2.474}, "Sb": {"number": 0.605, "median_distance_angstrom": 2.705}, "Se": {"number": 0.246, "median_distance_angstrom": 2.417}}, "Ge": {"As": {"number": 0.897, "median_distance_angstrom": 2.474}, "Ge": {"number": 0.333, "median_distance_angstrom": 2.483}, "Sb": {"number": 0.237, "median_distance_angstrom": 2.722}, "Se": {"number": 2.333, "median_distance_angstrom": 2.403}}, "Sb": {"As": {"number": 0.821, "median_distance_angstrom": 2.705}, "Ge": {"number": 0.44, "median_distance_angstrom": 2.722}, "Sb": {"number": 0.262, "median_distance_angstrom": 2.909}, "Se": {"number": 1.583, "median_distance_angstrom": 2.625}}, "Se": {"As": {"number": 0.114, "median_distance_angstrom": 2.417}, "Ge": {"number": 1.48, "median_distance_angstrom": 2.403}, "Sb": {"number": 0.541, "median_distance_angstrom": 2.625}}}, "spectrum": {"note": "Near and below the gap it includes the defect states that so fast a quench leaves. There one cell's transition can dominate, and so coarse a mesh can exaggerate it. Points that those lowest transitions dominate are left out.", "photon_energy_ev": [0.9, 1.4, 1.9, 2.4, 2.9, 3.4, 3.9], "epsilon_2": [1.932, 3.319, 5.841, 8.492, 10.517, 11.552, 11.842]}, "each_cells_hse06_gap_between_levels_at_gamma_ev": [0.357, 0.553, 1.144, 0.657, 0.986, 1.117], "hse06_shift_of_the_spectrum_ev": 0.335, "each_cells_refractive_index": [3.56, null, 3.416, 3.397, 3.337, 3.357], "notes_on_the_results": {"why_null": "Values of refractive_index and each_cells_refractive_index that aren't known to be sound are left out. Values of youngs_modulus_gpa and reuss_lower_bound_on_youngs_modulus_gpa that aren't known to be sound are left out.", "remarks": ["Cell 1 gave no response to a field. As VASP had left it, its gap in r²SCAN is under 0.25 eV, which is too narrow for a finite field.", "Cell 2 gave no response to a field. As VASP had left it, its gap in r²SCAN is under 0.25 eV on the spectrum's finer mesh, which is too narrow for a finite field, and its response is left out.", "Cell 4 gave no response to a field. As VASP had left it, its gap in r²SCAN is under 0.25 eV, which is too narrow for a finite field.", "HSE06's highest filled and lowest empty levels at Γ may be a defect's.", "HSE06's shift is how much further apart it puts the six levels on each side of the gap, on average, than r²SCAN does.", "Tauc's line is fitted to the cells' mean r²SCAN spectrum of independent electrons, raised by HSE06's shift, where α is 100,000 to 400,000 cm⁻¹.", "The cells that have a spectrum have a mean density of 4.887 g/cm³."]}, "run_times": ["melt and quench on a learned NEP in LAMMPS, and an anneal on PET-MAD-S 1.6, 6 runs (97 to 103 atoms): 877 to 1,126 s each on 4 vCPUs (AMD EPYC).", "r²SCAN+rVV10 relaxation in our DFT code, 6 runs (97 to 103 atoms): 81 to 509 s each on 8 vCPUs (AMD EPYC, Intel Xeon).", "r²SCAN optical spectrum and HSE06 levels in our DFT code, 6 runs (97 to 103 atoms): 112 to 288 s each on 16 vCPUs (AMD EPYC, Intel Xeon)."]}